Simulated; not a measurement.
{"formula": "CaInF5", "space_group": "Immm", "property": "elastic stiffness", "method": {"name": "r²SCAN, from the stresses under strains of about 1% with the atoms relaxed, at 0 K", "program": "dft", "known_error": "In our tests of r²SCAN on semiconductors and insulators without moments, the bulk modulus was typically 6% from the measured one (167 crystals), and the shear modulus 4%, mostly too high (57)."}, "notes": ["The constants are the independent ones, in Voigt's notation, with x along a and y in the plane of a and b.", "The first three moduli are a polycrystal's, as Hill's means of Reuss's and Voigt's bounds, and they give the sound speeds and the Debye temperature. The hydrostatic bulk modulus is a single crystal's, in the limit of zero pressure. The minimum conductivity is Cahill's estimate of what vibrations alone would carry in the same solid fully disordered, at high temperature, and isn't the crystal's.", "An elastically stable crystal can still have unstable vibrations.", "The remaining notes are on the crystal's structure and ground state.", "The gap of a halide in r²SCAN is typically 25 to 35% too narrow, by our tests."], "caution": "Some of these results are doubtful; see the notes after them.", "structure": {"cell": {"a": 4.086, "b": 6.771, "c": 8.443}, "sites": [["Ca", "2a", 0, 0, 0], ["In", "2c", 0.5, 0.5, 0], ["F", "2d", 0.5, 0, 0.5], ["F", "4h", 0, 0.3082, 0.5], ["F", "4i", 0, 0, 0.2575]], "relaxed_in": "r²SCAN", "starting_structure": "a calculated one from the Alexandria database"}, "values": {"bulk_modulus_GPa": 73.5, "shear_modulus_GPa": 26.6, "young_modulus_GPa": 71.2, "poisson_ratio": 0.34, "elastically_stable": true, "elastic_constants_GPa": {"C11": 194, "C12": 44.2, "C13": 16.3, "C22": 107, "C23": 10.8, "C33": 249, "C44": 4.3, "C55": 11.8, "C66": 25.7}, "density_g_per_cm3": 3.55, "hydrostatic_bulk_modulus_GPa": 70.0, "bulk_modulus_bounds_GPa": [70.0, 77.0], "shear_modulus_bounds_GPa": [12.9, 40.3], "universal_anisotropy_index": 11, "bulk_over_shear_modulus": 2.76, "young_moduli_along_x_y_z_GPa": [176, 96.8, 247], "linear_compressibilities_along_x_y_z_per_TPa": [3.1, 7.71, 3.48], "longitudinal_sound_speed_km_per_s": 5.54, "transverse_sound_speed_km_per_s": 2.74, "mean_sound_speed_km_per_s": 3.07, "debye_temperature_K": 358, "minimum_lattice_thermal_conductivity_W_per_m_K": 0.94}, "ground_state": {"method": "r²SCAN", "program": "dft", "energy_above_hull_meV_per_atom": 65, "magnetic_order": "none"}, "notes_on_the_results": {"notes": ["The crystal is so anisotropic that its polycrystal's shear modulus, and what follows from that, is only a rough guide.", "The remaining notes are on the crystal's structure and ground state.", "Another structure of this formula, one built by analogy in space group P2_1/c, lies 33 meV per atom below the crystal."]}, "run_times": {"this_property": ["r²SCAN relaxation in a fixed cell for the elastic constants, 6 runs (7 atoms, 192 k-points): from 5 s (5 steps) to 10 s (4 steps) on 16 vCPUs, summing to 46 s.", "r²SCAN relaxation in a fixed cell for the elastic constants (7 atoms, 192 k-points, 1 step): 10 s on 4 vCPUs (Intel Xeon).", "Together these used 13 vCPU-minutes."]}}